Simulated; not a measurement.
{"material": "amorphous SiO₂/largely crystalline HfO₂ with an oxide layer of 50% Hg and 50% La", "family": "dipole layers between amorphous silica and largely crystalline hafnia", "design": {"dopant": "La", "codopant": "Hg", "share": 50}, "added_cations_1e14_per_cm2": {"Hg": 3.63, "La": 3.63}, "method": "Learned potentials made this structure. NEP89 quenched the two films, and PET-MAD relaxed them, and then, with every mass set to 25 u, melted the middle of the stack at 5000 K, held it at 3200 K for 4.5 ps, cooled it to 1400 K in 9 ps and then to 100 K, and relaxed it. r²SCAN at 500 eV (PAW, Γ point, dipole correction) then relaxed it for up to 12 steps, towards 0.12 eV/Å. Atoms tagged 0 stayed where the potentials put them, and those tagged 2 moved as one body. The undoped stacks' and crystalline oxides' values were calculated beforehand in the DFT code, with the same PAW files. A threshold shift is the vacuum step of a blank, which is the same stack with a layer of HfO₂, less this stack's.", "check_against_measurements": "This method missed its check: for six elements, differences between mean shifts were 0.32 V off, where 0.25 was allowed and predicting no change gives 0.44. That supports a large change's direction, and not its size. The other quantities are unchecked. No measured shift was compared for Hg.", "limits": "There is no silicon channel, gate metal or fixed charge, and the layer was put at the interface by hand. The potentials have no explicit long-range electrostatics. PET-MAD's energies favour large dipoles more than r²SCAN's do, so it probably exaggerates differences between layers. The slab's free faces can set its gap. The melt's height is fixed by an assumed volume for each oxide, which the added thickness mostly repeats.", "note": "This is one small glass. Its step scatters from glass to glass by 0.6 to 1.2 V, depending on the layer, so only the mean of many is a prediction. A state's shares are as the DFT code divides it among the atoms, and another division would give other shares.", "zero_of_the_shifts": "The blank only adds HfO₂ to HfO₂, which should shift nothing, yet its vacuum step lies 0.26 ± 0.05 V from that of the stack with no layer, for an unknown cause. So the zero of these shifts is unsure by about that much, and those from the blank were mostly more negative than the measured ones.", "r2SCAN": {"vacuum_step_hafnia_less_silica_eV": -1.345, "slab_gap_eV": 2.985, "highest_filled_state_shares": {"Si": 0.0, "O": 0.82, "Hf": 0.04, "Hg": 0.14, "La": 0.0}, "lowest_empty_state_shares": {"Si": 0.04, "O": 0.51, "Hf": 0.02, "Hg": 0.42, "La": 0.01}, "threshold_shift_V": -0.521, "largest_force_left_eV_per_angstrom": 0.055, "dopants": {"Hg": {"effective_coordination_number": 2.77, "oxygen_bond_angstrom": 2.12, "share_of_its_oxygens_on_Si": 0.58, "share_of_its_oxygens_on_Hf": 0.42}, "La": {"effective_coordination_number": 4.55, "oxygen_bond_angstrom": 2.387, "share_of_its_oxygens_on_Si": 0.42, "share_of_its_oxygens_on_Hf": 0.63}}, "Si_O_Si_bridges": 41, "oxygens_on_one_Si": 15, "O_O_bonds": 0}, "structure_from_the_learned_potentials": {"cell_angstrom": [10.5, 10.5, 29.0], "elements": "Si O O O O Si O Si O O O O O O O O Si O O O O Si Si O Si Si Si Si O O O O O O O O O Si O O O Si Si O O O Si O Si Si Si Si O O Si O O O O O O O Si Si O O Si Si O Si O O O O O O O Hf O O O O O O Hf Hf Hf Hf Hf Hf Hf O O Hf Hf Hf Hf Hf Hf Hf Hf Hf Hf O O O O O Hf O O O Hf O O Hf O O O O O O O O O O O O O Hf O O Hf O O O O O Hf O O O O O Hg O O O La O La La Hg O O La O O O Hg Hg O", "tags": "000001100110010111111111100010001000000110111110011101001001010011111110221112121112121112222121111112212212211121221112221222122211222211122112111111111111111111", "positions_angstrom": [[9.438, 1.567, 7.203], [3.667, 6.087, 7.362], [10.252, 8.343, 5.582], [7.912, 2.169, 7.356], [0.241, 3.894, 8.484], [9.521, 8.178, 12.398], [6.986, 5.491, 14.678], [0.986, 3.529, 7.11], [6.335, 0.138, 7.117], [4.346, 5.157, 11.541], [4.264, 1.136, 11.032], [3.45, 8.221, 8.885], [4.907, 9.695, 5.225], [1.788, 2.335, 10.12], [9.073, 8.654, 8.082], [1.244, 4.378, 13.005], [10.464, 5.205, 12.577], [8.684, 7.576, 13.779], [1.476, 5.778, 9.728], [3.617, 7.741, 11.767], [4.648, 0.003, 13.312], [4.711, 6.642, 11.107], [6.92, 8.643, 11.072], [0.154, 6.841, 12.573], [0.015, 5.154, 9.514], [6.342, 1.71, 7.472], [2.511, 9.424, 8.295], [1.383, 8.343, 5.786], [0.051, 9.321, 12.98], [2.467, 2.821, 7.233], [5.47, 8.047, 7.166], [5.261, 2.635, 6.656], [8.126, 9.088, 12.029], [9.355, 0.16, 6.422], [1.267, 4.969, 6.436], [10.402, 2.577, 6.347], [9.43, 6.233, 8.822], [3.481, 10.419, 5.637], [10.253, 1.352, 8.597], [1.754, 10.251, 9.437], [5.132, 6.589, 9.527], [2.72, 5.62, 6.116], [8.447, 6.213, 14.659], [9.911, 4.761, 11.053], [5.913, 1.72, 9.056], [10.196, 5.438, 17.979], [5.631, 0.116, 14.692], [7.583, 8.795, 5.837], [6.082, 9.27, 6.302], [5.838, 1.049, 10.54], [3.62, 1.069, 12.529], [9.014, 7.687, 9.343], [2.229, 6.995, 5.352], [10.479, 0.672, 11.09], [9.071, 9.065, 6.493], [2.196, 9.582, 5.067], [9.257, 5.013, 13.755], [1.453, 8.596, 7.392], [3.56, 4.339, 5.449], [7.492, 7.756, 9.854], [3.37, 10.364, 7.277], [9.923, 8.119, 10.651], [4.518, 7.212, 8.174], [3.714, 2.834, 6.136], [6.115, 9.916, 10.512], [7.44, 3.49, 18.081], [0.456, 0.377, 12.619], [5.454, 5.558, 15.282], [3.691, 2.48, 13.241], [0.846, 1.115, 9.785], [6.858, 1.772, 11.553], [3.457, 1.497, 5.206], [0.217, 9.771, 21.907], [3.721, 1.997, 22.115], [5.351, 6.614, 16.497], [1.682, 0.04, 18.554], [3.899, 1.15, 19.121], [7.22, 0.525, 23.495], [5.467, 3.683, 20.184], [7.216, 9.771, 21.908], [3.85, 8.97, 17.849], [1.823, 5.74, 19.632], [1.981, 3.236, 20.302], [5.468, 6.932, 23.926], [7.32, 4.57, 19.806], [3.719, 0.523, 23.494], [8.787, 1.975, 18.42], [7.408, 9.822, 19.721], [0.203, 9.443, 19.624], [1.968, 8.362, 22.391], [8.969, 3.115, 22.411], [8.966, 4.489, 23.88], [1.969, 1.675, 23.931], [8.924, 6.914, 18.331], [5.468, 8.362, 22.391], [2.101, 2.1, 18.502], [2.761, 10.172, 16.471], [4.522, 8.171, 13.695], [5.522, 7.555, 18.176], [3.633, 4.706, 19.853], [3.585, 9.786, 19.7], [7.217, 5.781, 23.505], [3.718, 5.782, 23.505], [5.481, 8.925, 20.063], [8.967, 6.93, 23.926], [5.467, 9.736, 23.858], [6.906, 1.001, 18.842], [1.966, 4.489, 23.88], [5.469, 3.114, 22.412], [0.868, 9.689, 15.783], [7.004, 6.206, 18.67], [8.942, 1.06, 16.717], [0.218, 5.781, 23.504], [4.918, 4.08, 15.638], [3.716, 4.522, 21.926], [0.219, 0.525, 23.494], [6.08, 9.04, 14.68], [3.246, 8.876, 14.96], [9.02, 5.767, 20.102], [0.217, 4.523, 21.924], [5.468, 4.49, 23.879], [7.218, 4.523, 21.925], [8.941, 8.424, 20.233], [0.218, 2.0, 22.115], [8.971, 9.734, 23.859], [1.967, 6.931, 23.924], [4.458, 6.384, 19.335], [3.718, 7.245, 22.109], [0.217, 7.244, 22.107], [8.968, 8.36, 22.391], [4.536, 6.268, 14.129], [0.21, 2.823, 18.415], [1.97, 3.114, 22.411], [8.969, 1.674, 23.933], [7.218, 7.244, 22.108], [7.22, 1.999, 22.116], [4.696, 0.518, 15.96], [8.901, 3.229, 20.274], [0.114, 4.513, 19.728], [5.471, 1.674, 23.933], [1.969, 9.736, 23.859], [1.986, 8.662, 20.298], [9.293, 0.396, 19.624], [3.713, 9.77, 21.906], [2.971, 3.844, 10.773], [3.422, 3.661, 18.118], [10.086, 1.328, 13.581], [1.829, 5.781, 15.54], [8.127, 2.415, 13.223], [6.903, 1.082, 14.606], [8.962, 9.587, 15.878], [5.401, 2.392, 17.533], [1.124, 7.693, 15.312], [5.961, 7.522, 11.872], [2.403, 1.69, 16.508], [2.633, 3.674, 14.796], [2.104, 0.451, 12.658], [7.335, 8.705, 18.012], [10.205, 8.47, 17.968], [1.686, 7.62, 10.849], [1.985, 6.001, 17.575], [8.78, 6.781, 16.143]]}, "structure_after_r2SCAN": {"cell_angstrom": [10.5, 10.5, 29.0], "elements": "Si O O O O Si O Si O O O O O O O O Si O O O O Si Si O Si Si Si Si O O O O O O O O O Si O O O Si Si O O O Si O Si Si Si Si O O Si O O O O O O O Si Si O O Si Si O Si O O O O O O O Hf O O O O O O Hf Hf Hf Hf Hf Hf Hf O O Hf Hf Hf Hf Hf Hf Hf Hf Hf Hf O O O O O Hf O O O Hf O O Hf O O O O O O O O O O O O O Hf O O Hf O O O O O Hf O O O O O Hg O O O La O La La Hg O O La O O O Hg Hg O", "tags": "000001100110010111111111100010001000000110111110011101001001010011111110221112121112121112222121111112212212211121221112221222122211222211122112111111111111111111", "positions_angstrom": [[9.438, 1.567, 7.203], [3.667, 6.087, 7.362], [10.252, 8.343, 5.582], [7.912, 2.169, 7.356], [0.241, 3.894, 8.484], [9.449, 8.09, 12.317], [7.023, 5.103, 14.432], [0.986, 3.529, 7.11], [6.335, 0.138, 7.117], [4.538, 4.946, 11.348], [4.206, 1.025, 10.942], [3.45, 8.221, 8.885], [4.907, 9.695, 5.225], [1.673, 2.31, 10.248], [9.073, 8.654, 8.082], [1.378, 4.373, 12.85], [10.556, 5.157, 12.489], [8.509, 7.294, 13.484], [1.502, 5.797, 9.645], [3.643, 7.514, 11.73], [4.626, -0.204, 13.159], [4.774, 6.487, 11.046], [6.886, 8.599, 11.016], [0.197, 6.805, 12.574], [0.039, 5.17, 9.475], [6.342, 1.71, 7.472], [2.511, 9.424, 8.295], [1.383, 8.343, 5.786], [-0.132, 9.263, 13.016], [2.467, 2.821, 7.233], [5.47, 8.047, 7.166], [5.261, 2.635, 6.656], [8.084, 9.067, 11.966], [9.355, 0.16, 6.422], [1.267, 4.969, 6.436], [10.402, 2.577, 6.347], [9.43, 6.233, 8.822], [3.481, 10.419, 5.637], [10.253, 1.352, 8.597], [1.758, 10.251, 9.428], [5.171, 6.559, 9.471], [2.72, 5.62, 6.116], [8.414, 5.971, 14.441], [9.951, 4.77, 10.995], [5.891, 1.708, 9.042], [10.156, 5.246, 17.719], [5.604, -0.045, 14.521], [7.583, 8.795, 5.837], [6.082, 9.27, 6.302], [5.795, 0.981, 10.497], [3.559, 0.862, 12.432], [8.994, 7.671, 9.32], [2.229, 6.995, 5.352], [10.414, 0.523, 11.045], [9.071, 9.065, 6.493], [2.196, 9.582, 5.067], [9.371, 4.838, 13.649], [1.453, 8.596, 7.392], [3.56, 4.339, 5.449], [7.475, 7.719, 9.803], [3.37, 10.364, 7.277], [9.901, 8.057, 10.641], [4.518, 7.212, 8.174], [3.714, 2.834, 6.136], [6.074, 9.852, 10.429], [7.371, 3.243, 17.776], [0.401, 0.27, 12.577], [5.478, 5.293, 15.019], [3.592, 2.251, 13.185], [0.808, 1.072, 9.801], [6.795, 1.692, 11.528], [3.457, 1.497, 5.206], [0.103, 9.476, 21.6], [3.608, 1.702, 21.808], [5.438, 6.493, 16.106], [1.574, -0.214, 18.29], [3.776, 0.869, 18.829], [7.106, 0.229, 23.188], [5.354, 3.408, 19.851], [7.102, 9.475, 21.601], [3.751, 8.68, 17.588], [1.717, 5.485, 19.467], [1.867, 2.946, 20.004], [5.354, 6.636, 23.619], [7.212, 4.303, 19.5], [3.606, 0.228, 23.187], [8.693, 1.711, 18.141], [7.313, 9.566, 19.435], [0.104, 9.191, 19.333], [1.854, 8.067, 22.084], [8.855, 2.82, 22.104], [8.853, 4.194, 23.573], [1.856, 1.379, 23.624], [8.828, 6.678, 18.085], [5.355, 8.066, 22.084], [1.969, 1.839, 18.211], [2.697, 9.942, 16.237], [4.603, 7.923, 13.623], [5.446, 7.319, 17.868], [3.513, 4.427, 19.548], [3.481, 9.508, 19.42], [7.104, 5.486, 23.198], [3.604, 5.486, 23.198], [5.38, 8.63, 19.77], [8.854, 6.635, 23.619], [5.353, 9.44, 23.551], [6.814, 0.747, 18.569], [1.852, 4.194, 23.573], [5.356, 2.818, 22.105], [0.837, 9.474, 15.536], [6.899, 5.964, 18.4], [8.889, 0.799, 16.452], [0.104, 5.485, 23.197], [4.894, 3.878, 15.491], [3.602, 4.226, 21.619], [0.105, 0.229, 23.187], [6.15, 8.912, 14.534], [3.254, 8.618, 14.783], [8.908, 5.486, 19.817], [0.103, 4.227, 21.618], [5.354, 4.194, 23.572], [7.105, 4.228, 21.618], [8.841, 8.141, 19.929], [0.105, 1.704, 21.808], [8.857, 9.439, 23.552], [1.853, 6.635, 23.617], [4.328, 6.074, 18.91], [3.605, 6.95, 21.802], [0.104, 6.949, 21.8], [8.855, 8.065, 22.084], [4.592, 5.967, 13.836], [0.093, 2.589, 18.116], [1.856, 2.818, 22.104], [8.856, 1.378, 23.626], [7.104, 6.949, 21.801], [7.106, 1.704, 21.81], [4.635, 0.292, 15.782], [8.789, 2.957, 19.98], [0.013, 4.255, 19.436], [5.357, 1.378, 23.626], [1.856, 9.441, 23.552], [1.877, 8.382, 19.996], [9.187, 0.13, 19.348], [3.6, 9.474, 21.599], [3.024, 3.723, 10.752], [3.256, 3.41, 17.81], [10.146, 1.339, 13.504], [1.886, 5.633, 15.405], [8.091, 2.363, 13.19], [6.814, 0.997, 14.485], [8.899, 9.331, 15.604], [5.304, 2.142, 17.304], [1.132, 7.491, 15.051], [5.989, 7.422, 11.803], [2.294, 1.445, 16.237], [2.548, 3.488, 14.716], [2.056, 0.197, 12.544], [7.249, 8.467, 17.735], [10.124, 8.224, 17.685], [1.706, 7.585, 10.825], [1.932, 5.922, 17.43], [8.686, 6.59, 15.9]]}, "run_times": ["melt and quench of 2 cells with the learned potential PET-MAD, 64 runs (162 atoms): 2,483 to 5,645 s each on 4 vCPUs (AMD EPYC, Intel Xeon).", "r²SCAN relaxation, 117 runs (162 atoms): 129 to 1,489 s each on 16 vCPUs (AMD EPYC, Intel Xeon).", "HSE06 single point, 3 runs (162 atoms): 426 to 849 s each on 16 vCPUs (AMD EPYC, Intel Xeon)."]}